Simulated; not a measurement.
{"formula": "RbNa3Au2Sb2", "space_group": "Pm", "property": "effective masses", "method": {"name": "r²SCAN+rVV10 without spin–orbit coupling or phonons, as the bare bands' conductivity masses, averaged over each edge's carriers at 300 K", "program": "The DFT code and BoltzTraP2 26.3.1", "known_error": "In our tests against HSE06 with spin–orbit coupling, r²SCAN's mean masses were 8% off for the electrons of 12 semiconductors and 13% off for the holes of nine, which were mostly too light."}, "notes": ["A carrier's mass is the harmonic mean over directions.", "The distance to the next band is the least at one k-point, among the states within 0.1 eV of the edge.", "Spin–orbit coupling on its heavy atoms can change the masses markedly.", "Coordinates of k are in the reciprocal axes of the conventional cell.", "The remaining notes are on the crystal's structure and ground state.", "Without spin–orbit coupling, a narrow gap in r²SCAN+rVV10 of a compound of Sb, Te, Hg or Tl can be too wide as well as too narrow."], "caution": "Some of these results are doubtful; see the notes after them.", "structure": {"cell": {"a": 5.839, "b": 5.943, "c": 6.722, "beta": 104.24}, "sites": [["Rb", "1a", 0, 0, 0], ["Na", "1a", 0.3725, 0, 0.6655], ["Na", "1b", 0.0881, 0.5, 0.3214], ["Na", "1b", 0.7158, 0.5, 0.6348], ["Au", "2c", 0.5539, 0.2565, 0.1675], ["Sb", "1a", 0.8099, 0, 0.4642], ["Sb", "1b", 0.29, 0.5, 0.8593]], "relaxed_in": "r²SCAN+rVV10", "starting_structure": "a calculated one from the Open Quantum Materials Database"}, "values": {"electron_mass_mₑ": 0.22, "electron_masses_by_direction_mₑ": {"along b": 0.1, "at 4° from the normal to the ab plane": 0.39, "at 4° from a": 0.74}, "electron_density_of_states_mass_mₑ": 0.3, "effective_density_of_conduction_states_at_300_K_per_cm3": 4.1e+18, "conduction_bottom_at": "Γ", "distance_to_the_next_conduction_band_eV": 0.93, "hole_mass_mₑ": 1.1, "hole_masses_by_direction_mₑ": {"at 2° from c": 0.8, "along b": 0.88, "at 2° from the normal to the bc plane": 3.8}, "hole_density_of_states_mass_mₑ": 2.1, "effective_density_of_valence_states_at_300_K_per_cm3": 7.8e+19, "valence_top_at": "zone-boundary point k = (0.5, 0, −0.5)", "distance_to_the_next_valence_band_eV": 0.03}, "ground_state": {"method": "r²SCAN+rVV10", "program": "dft", "energy_above_hull_meV_per_atom": 39, "magnetic_order": "none"}, "notes_on_the_results": {"notes": ["A check of the slopes at some points suggests that the interpolation makes the holes about 8% too heavy."]}, "run_times": {"this_property": ["r²SCAN+rVV10 single point with band energies, 5 runs (8 atoms, 120 k-points): from 14 s (bands at 77 k-points) to 23 s (bands at 320 k-points) on 16 vCPUs (Intel Xeon), summing to 87 s.", "BoltzTraP2, band interpolation and Boltzmann transport (8 atoms, 4 bands, 588 irreducible k-points): 6 s on 4 vCPUs (Intel Xeon).", "Together these used 24 vCPU-minutes."]}}